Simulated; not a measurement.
{"formula": "Na2Li3FeO4", "space_group": "Pnnm", "property": "electric field gradients and quadrupole couplings", "method": {"name": "r²SCAN+U (U = 2.5 eV on Fe)", "program": "dft", "known_error": "In our tests on 74 crystals, none a known magnet or with a U, 83 quadrupole couplings lay typically 10% from the measured ones, but small ones can be far off, and in four salts with nearly degenerate d orbitals Fe's Mössbauer splittings were mostly 1.6 to 3 times too large."}, "notes": ["The gradients are for atoms at rest. Vzz is the tensor's principal value of largest size. A coupling is the size of eQVzz/h, for the isotope's tabulated quadrupole moment Q (Stone, IAEA, INDC(NDS)-0833, 2021). A site's number counts its element's sites in the structure's order.", "The gradients are those of the magnetic state, whose order, uneven filling of the orbitals or slight distortion can give a site a gradient or an asymmetry that the structure's symmetry forbids. Where it makes a site's atoms differ, the largest is given. An NQR line leaves out the hyperfine field of that order, which would split it.", "The remaining notes are on the crystal's structure and ground state.", "In our tests on oxides, the gap in r²SCAN with a U missed measured ones by 0.5 eV on average, and was about as often too wide as too narrow.", "r²SCAN+U can choose the wrong magnetic order, or give one to a crystal that really has none."], "caution": "Some of these results are doubtful; see the notes after them.", "values": {"sites": {"Na1": {"Vzz_1e21_V_per_m2": 0.81, "asymmetry": 0.66, "Vzz_axis": "along c", "isotope": "23Na", "quadrupole_coupling_size_MHz": 2.03, "highest_NQR_line_MHz": 1.09}, "Na2": {"Vzz_1e21_V_per_m2": -1.32, "asymmetry": 0.62, "Vzz_axis": "along a (towards a neighbouring O)", "isotope": "23Na", "quadrupole_coupling_size_MHz": 3.32, "highest_NQR_line_MHz": 1.76}, "Li1": {"Vzz_1e21_V_per_m2": -0.25, "asymmetry": 0.6, "isotope": "7Li", "quadrupole_coupling_size_MHz": 0.243, "highest_NQR_line_MHz": 0.128}, "Li2": {"Vzz_1e21_V_per_m2": 0.134, "asymmetry": 0.35, "isotope": "7Li", "quadrupole_coupling_size_MHz": 0.129, "highest_NQR_line_MHz": 0.066}, "Fe": {"Vzz_1e21_V_per_m2": 3.4, "asymmetry": 0.98}, "O1": {"Vzz_1e21_V_per_m2": 2.82, "asymmetry": 0.31, "isotope": "17O", "quadrupole_coupling_size_MHz": 1.75, "highest_NQR_line_MHz": 0.515}, "O2": {"Vzz_1e21_V_per_m2": 2.72, "asymmetry": 0.58, "isotope": "17O", "quadrupole_coupling_size_MHz": 1.68, "highest_NQR_line_MHz": 0.477}, "O3": {"Vzz_1e21_V_per_m2": 1.97, "asymmetry": 0.94, "isotope": "17O", "quadrupole_coupling_size_MHz": 1.22, "highest_NQR_line_MHz": 0.325}}}, "structure": {"cell": {"a": 7.901, "b": 8.243, "c": 6.555}, "sites": [["Na", "4e", 0, 0, 0.2395], ["Na", "4g", 0.2572, 0.2492, 0], ["Li", "4g", 0.2673, 0.9144, 0], ["Li", "8h", 0.0136, 0.3521, 0.2574], ["Fe", "4g", 0.2262, 0.6217, 0], ["O", "4g", 0.0477, 0.7771, 0], ["O", "4g", 0.4409, 0.7247, 0], ["O", "8h", 0.1962, 0.5093, 0.2458]], "relaxed_in": "r²SCAN+U (U = 2.5 eV on Fe)", "starting_structure": "a calculated one from the Materials Project"}, "ground_state": {"method": "r²SCAN+U", "program": "dft", "energy_above_hull_meV_per_atom": 0, "magnetic_order": "antiferromagnetic"}, "notes_on_the_results": {"notes": ["Where the asymmetry is near 1, Vzz's sign and axis say little."]}, "run_times": {"this_property": ["r²SCAN+U single point with electric field gradients (40 atoms, 96 k-points, spin-polarised): 59 s on 16 vCPUs (AMD EPYC)."]}}